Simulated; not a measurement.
{"formula": "SrMgRhSn2", "space_group": "P4/nmm", "property": "electric field gradients and quadrupole couplings", "method": {"name": "r²SCAN", "program": "dft", "known_error": "In our tests on 74 crystals, 83 quadrupole couplings of various elements lay typically 10% from the measured ones, and within 25% four times in five, though small ones can be far off."}, "notes": ["The gradients are for atoms at rest. Vzz is the tensor's principal value of largest size. A coupling is the size of eQVzz/h, for the isotope's tabulated quadrupole moment Q (Stone, IAEA, INDC(NDS)-0833, 2021). A site's number counts its element's sites in the structure's order.", "Spin–orbit coupling is left out, which can move the gradients at and beside Sn. In our tests it moved some heavy elements' by next to nothing, and Bi's in Bi₂Se₃ by over half."], "caution": "Some of these results are doubtful; see the notes after them.", "structure": {"origin_choice": 2, "cell": {"a": 4.669, "c": 11.409}, "sites": [["Sr", "2c", 0.25, 0.25, 0.2653], ["Mg", "2a", 0.75, 0.25, 0], ["Rh", "2c", 0.25, 0.25, 0.6114], ["Sn", "2b", 0.75, 0.25, 0.5], ["Sn", "2c", 0.25, 0.25, 0.8408]], "relaxed_in": "r²SCAN", "starting_structure": "a calculated one from the Open Quantum Materials Database"}, "values": {"sites": {"Sr": {"Vzz_1e21_V_per_m2": 3.67, "asymmetry": 0.0, "isotope": "87Sr", "quadrupole_coupling_size_MHz": 27.1, "highest_NQR_line_MHz": 4.52}, "Mg": {"Vzz_1e21_V_per_m2": -0.48, "asymmetry": 0.0, "Vzz_axis": "along c", "isotope": "25Mg", "quadrupole_coupling_size_MHz": 2.32, "highest_NQR_line_MHz": 0.695}, "Rh": {"Vzz_1e21_V_per_m2": -2.11, "asymmetry": 0.0}, "Sn1": {"Vzz_1e21_V_per_m2": -3.47, "asymmetry": 0.0}, "Sn2": {"Vzz_1e21_V_per_m2": null}}}, "ground_state": {"method": "r²SCAN", "program": "dft", "energy_above_hull_meV_per_atom": 33, "magnetic_order": "none"}, "notes_on_the_results": {"notes": ["In 10²¹ V/m², Vzz comes out as −0.17 (asymmetry 0.00) at Sn2. That isn't given as a value, since it changes much with the k-points.", "At Sr, Rh and Sn1, a coarser mesh of k-points may change the gradient by up to a quarter, or by 0.04 × 10²¹ V/m² where it is small."]}, "run_times": {"this_property": ["r²SCAN single point with electric field gradients, 2 runs (10 atoms): 11 s (768 k-points) and 18 s (1,620 k-points) on 16 vCPUs (AMD EPYC)."]}}